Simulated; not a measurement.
{"series": "Monolayers with Sr on the site of a cation", "what_changes": "the host", "about": "These values are gathered from the members' own records, and the series may have further members that aren't given here. A pair of members is compared in the methods that have both. The methods disagree on it if two put it in opposite orders, each by more than any stated margin, and it's otherwise too close to tell if one is within that margin. Signs are counted likewise. A percentage is null where the mean size is within the margin. Agreement between methods doesn't show that they're right.", "quantities": [{"quantity": "the neutral defect's formation energy, with every element from its own phase, in eV", "methods_and_checks": ["Plane-wave DFT, of single defects or pairs in free-standing monolayers, in cells of 72 to 252 sites at Γ, with no spin–orbit coupling. Each charge's lowest shape and spin was searched for, and charged cells are corrected to a lone defect. HSE06, r²SCAN+rVV10 and rev-vdW-DF2 are relaxed on their own lattices. The screened hybrid, whose exact exchange follows the sheet's screening, is a single point on HSE06's structure. X_Y is X on a site of Y, v a vacancy, ad an adatom and i an interstitial. The levels missed their lab check, by about 15% of the gap against 12 that were measured on substrates, and ordered those no better than chance. HSE06's type of doping was right in 24 of 26 cases. No formation energy was checked against a measurement."], "members": [{"member": "Sr_Mo in MoS₂", "HSE06": 5.0, "r²SCAN+rVV10": 4.16, "rev-vdW-DF2": 4.19}, {"member": "Sr_W in WS₂", "HSE06": 4.7, "r²SCAN+rVV10": 3.94, "rev-vdW-DF2": 3.93}, {"member": "Sr_W in WSe₂", "HSE06": 3.28, "r²SCAN+rVV10": 2.54, "rev-vdW-DF2": 2.6}, {"member": "Sr_Mo in MoSe₂", "HSE06": 3.69, "r²SCAN+rVV10": 2.93, "rev-vdW-DF2": 3.01}, {"member": "Sr_Mo in MoTe₂", "HSE06": 2.05, "r²SCAN+rVV10": 1.47, "rev-vdW-DF2": 1.67}, {"member": "Sr_B in h-BN", "note": "The defect bends or strains the whole cell, so its energies depend on the cell's size, and a substrate would change them.", "HSE06": 5.54, "r²SCAN+rVV10": 5.02, "rev-vdW-DF2": 4.84}], "agreement": {"margin": 0.1, "all methods": {"on_each_member's_sign": {"agree": 6, "disagree": 0}, "on_each_pair's_order": {"agree": 15, "disagree": 0}}, "r²SCAN+rVV10 against HSE06": {"on_each_member's_sign": {"agree": 6, "disagree": 0}, "on_each_pair's_order": {"agree": 15, "disagree": 0}, "mean_difference": -0.7, "mean_absolute_difference_as_percent_of_the_mean_size": 17.3, "mean_absolute_difference_in_changes_between_members_as_percent_of_their_mean_size": 9.1}, "rev-vdW-DF2 against HSE06": {"on_each_member's_sign": {"agree": 6, "disagree": 0}, "on_each_pair's_order": {"agree": 15, "disagree": 0}, "mean_difference": -0.67, "mean_absolute_difference_as_percent_of_the_mean_size": 16.6, "mean_absolute_difference_in_changes_between_members_as_percent_of_their_mean_size": 10.3}}}, {"quantity": "the (+1/0) level, in eV above the middle of each method's own gap", "methods_and_checks": ["Plane-wave DFT, of single defects or pairs in free-standing monolayers, in cells of 72 to 252 sites at Γ, with no spin–orbit coupling. Each charge's lowest shape and spin was searched for, and charged cells are corrected to a lone defect. HSE06, r²SCAN+rVV10 and rev-vdW-DF2 are relaxed on their own lattices. The screened hybrid, whose exact exchange follows the sheet's screening, is a single point on HSE06's structure. X_Y is X on a site of Y, v a vacancy, ad an adatom and i an interstitial. The levels missed their lab check, by about 15% of the gap against 12 that were measured on substrates, and ordered those no better than chance. HSE06's type of doping was right in 24 of 26 cases. No formation energy was checked against a measurement."], "members": [{"member": "Sr_Mo in MoS₂", "note": "HSE06's gap is 2.22 eV.", "HSE06": -1.0, "screened hybrid": -0.97, "r²SCAN+rVV10": -0.97, "rev-vdW-DF2": -0.9}, {"member": "Sr_W in WS₂", "note": "HSE06's gap is 2.36 eV.", "HSE06": -1.1, "screened hybrid": -1.07, "r²SCAN+rVV10": -1.04, "rev-vdW-DF2": -1.0}, {"member": "Sr_W in WSe₂", "note": "HSE06's gap is 2.08 eV.", "HSE06": -1.01, "screened hybrid": -0.99, "r²SCAN+rVV10": -0.95, "rev-vdW-DF2": -0.92}, {"member": "Sr_Mo in MoSe₂", "note": "HSE06's gap is 1.98 eV.", "HSE06": -0.98, "screened hybrid": -0.95, "r²SCAN+rVV10": -0.92, "rev-vdW-DF2": -0.87}, {"member": "Sr_Mo in MoTe₂", "note": "HSE06's gap is 1.57 eV.", "HSE06": -0.82, "screened hybrid": -0.78, "r²SCAN+rVV10": -0.74, "rev-vdW-DF2": -0.67}, {"member": "Sr_B in h-BN", "note": "HSE06's gap is 5.67 eV.", "HSE06": -2.31, "screened hybrid": -2.08, "r²SCAN+rVV10": -2.49, "rev-vdW-DF2": -2.33}], "agreement": {"margin": 0.1, "all methods": {"on_each_member's_sign": {"agree": 6, "disagree": 0}, "on_each_pair's_order": {"agree": 10, "disagree": 0, "too_close_to_tell": 5}}, "screened hybrid against HSE06": {"on_each_member's_sign": {"agree": 6, "disagree": 0}, "on_each_pair's_order": {"agree": 10, "disagree": 0, "too_close_to_tell": 5}, "mean_difference": 0.0633, "mean_absolute_difference_as_percent_of_the_mean_size": 5.3, "mean_absolute_difference_in_changes_between_members_as_percent_of_their_mean_size": 13.8}, "r²SCAN+rVV10 against HSE06": {"on_each_member's_sign": {"agree": 6, "disagree": 0}, "on_each_pair's_order": {"agree": 10, "disagree": 0, "too_close_to_tell": 5}, "mean_difference": 0.0183, "mean_absolute_difference_as_percent_of_the_mean_size": 6.5, "mean_absolute_difference_in_changes_between_members_as_percent_of_their_mean_size": 17.8}, "rev-vdW-DF2 against HSE06": {"on_each_member's_sign": {"agree": 6, "disagree": 0}, "on_each_pair's_order": {"agree": 10, "disagree": 0, "too_close_to_tell": 5}, "mean_difference": 0.0883, "mean_absolute_difference_as_percent_of_the_mean_size": 7.9, "mean_absolute_difference_in_changes_between_members_as_percent_of_their_mean_size": 11.6}}}, {"quantity": "the (0/-1) level, in eV above the middle of each method's own gap", "methods_and_checks": ["Plane-wave DFT, of single defects or pairs in free-standing monolayers, in cells of 72 to 252 sites at Γ, with no spin–orbit coupling. Each charge's lowest shape and spin was searched for, and charged cells are corrected to a lone defect. HSE06, r²SCAN+rVV10 and rev-vdW-DF2 are relaxed on their own lattices. The screened hybrid, whose exact exchange follows the sheet's screening, is a single point on HSE06's structure. X_Y is X on a site of Y, v a vacancy, ad an adatom and i an interstitial. The levels missed their lab check, by about 15% of the gap against 12 that were measured on substrates, and ordered those no better than chance. HSE06's type of doping was right in 24 of 26 cases. No formation energy was checked against a measurement."], "members": [{"member": "Sr_Mo in MoS₂", "note": "HSE06's gap is 2.22 eV.", "HSE06": -0.03, "screened hybrid": -0.01, "r²SCAN+rVV10": -0.01, "rev-vdW-DF2": -0.03}, {"member": "Sr_W in WS₂", "note": "HSE06's gap is 2.36 eV.", "HSE06": -0.07, "screened hybrid": -0.06, "r²SCAN+rVV10": -0.04, "rev-vdW-DF2": -0.09}, {"member": "Sr_W in WSe₂", "note": "HSE06's gap is 2.08 eV.", "HSE06": -0.17, "screened hybrid": -0.15, "r²SCAN+rVV10": -0.09, "rev-vdW-DF2": -0.08}, {"member": "Sr_Mo in MoSe₂", "note": "HSE06's gap is 1.98 eV.", "HSE06": -0.18, "screened hybrid": -0.15, "r²SCAN+rVV10": -0.09, "rev-vdW-DF2": -0.07}, {"member": "Sr_Mo in MoTe₂", "note": "HSE06's gap is 1.57 eV.", "HSE06": -0.29, "screened hybrid": -0.25, "r²SCAN+rVV10": -0.21, "rev-vdW-DF2": -0.12}, {"member": "Sr_B in h-BN", "note": "HSE06's gap is 5.67 eV.", "HSE06": -0.23, "screened hybrid": -0.03, "r²SCAN+rVV10": -0.36, "rev-vdW-DF2": -0.21}], "agreement": {"margin": 0.1, "all methods": {"on_each_member's_sign": {"agree": 1, "disagree": 0, "too_close_to_tell": 5}, "on_each_pair's_order": {"agree": 0, "disagree": 3, "too_close_to_tell": 12}}, "screened hybrid against HSE06": {"on_each_member's_sign": {"agree": 3, "disagree": 0, "too_close_to_tell": 3}, "on_each_pair's_order": {"agree": 4, "disagree": 0, "too_close_to_tell": 11}, "mean_difference": 0.0533, "mean_absolute_difference_as_percent_of_the_mean_size": 33.0, "mean_absolute_difference_in_changes_between_members_as_percent_of_their_mean_size": 57.0}, "r²SCAN+rVV10 against HSE06": {"on_each_member's_sign": {"agree": 2, "disagree": 0, "too_close_to_tell": 4}, "on_each_pair's_order": {"agree": 6, "disagree": 0, "too_close_to_tell": 9}, "mean_difference": 0.0283, "mean_absolute_difference_as_percent_of_the_mean_size": 44.3, "mean_absolute_difference_in_changes_between_members_as_percent_of_their_mean_size": 74.3}, "rev-vdW-DF2 against HSE06": {"on_each_member's_sign": {"agree": 2, "disagree": 0, "too_close_to_tell": 4}, "on_each_pair's_order": {"agree": 2, "disagree": 0, "too_close_to_tell": 13}, "mean_difference": 0.0617, "mean_absolute_difference_as_percent_of_the_mean_size": 42.3, "mean_absolute_difference_in_changes_between_members_as_percent_of_their_mean_size": 75.4}}}]}